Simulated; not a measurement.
{"formula": "MgCd3Te4", "space_group": "P-43m", "property": "core-level shift in X-ray photoemission", "of": {"line": "Te 3d", "reference": "NiTe₂, in space group 164"}, "method": {"name": "r²SCAN without spin–orbit coupling, with a core electron taken out of one atom in a supercell of 32 atoms, and the valence electrons relaxed (ΔSCF). Our own script subtracts the reference crystal's result", "program": "VASP 6.6.1, with our DFT code and pydefect 0.10.1 for a charged supercell's images", "known_error": "In our tests on 31 lines of mostly covalent crystals with a gap and no oxygen or halogen, it missed the measured shifts by 0.3 eV on average, usually too high, and by about 0.9 in diamond, AlN and ZnS, while in ionic oxides most shifts were about 1 eV too high."}, "notes": ["The hole leaves the supercell charged. The screening part includes a correction of +0.30 eV for its periodic images, with the electrons' permittivity of 6.7 that our DFT code gives in r²SCAN.", "Counted from the valence band's top, as the known error's measurements of such crystals are too, a shift tells as much of that top as of the atom's charge. Counted from the Fermi level, as most spectra are, the line would lie higher by up to that top's real distance from the conduction band. The top is r²SCAN's, whose error differs between kinds of state, so a small shift between two crystals with unlike tops may be the functional's.", "If the valence band's top is mainly of the p states of Te, spin–orbit coupling would raise it, and the shift with it, by tenths of an eV.", "A positive shift is a higher binding energy than the reference's. The initial-state part is from the level's depth in the ground state, and the screening part is positive where the hole is screened less well than in the reference. Satellites, vibrations and surfaces are left out.", "The level's depth is from the crystal's own cell, and the screening part from two runs of the supercell with the same settings, with the hole and without. There the hole's atom is a species of its own, and the others may have softer PAW files.", "The reference was calculated at its measured structure.", "The remaining notes are on the crystal's structure and ground state.", "The gap in r²SCAN+rVV10 is typically 20 to 30% too narrow, by our tests.", "With spin–orbit coupling a gap in r²SCAN+rVV10 is usually too narrow, so it needn't be nearer the real one than the gap without."], "values": {"binding_energy_from_the_valence_band_top_eV": 571.86, "binding_energy_shift_eV": -0.76, "initial_state_part_eV": -1.79, "screening_part_eV": 1.03, "counted_from": "the valence band's top", "reference_counted_from": "the Fermi level"}, "structure": {"cell": {"a": 6.496}, "sites": [["Mg", "1a", 0, 0, 0], ["Cd", "3c", 0, 0.5, 0.5], ["Te", "4e", 0.2472, 0.2472, 0.2472]], "relaxed_in": "r²SCAN+rVV10", "starting_structure": "an ordered model of a disordered alloy, made by putting other elements into a structure from the Materials Project or the Crystallography Open Database and relaxing it with the learned potential PET-OMat"}, "ground_state": {"method": "r²SCAN+rVV10", "program": "our DFT code", "energy_above_hull_meV_per_atom": 2, "magnetic_order": "none"}, "run_times": {"this_property": ["Our DFT code, r²SCAN DFPT permittivity and Born charges with their ground state (8 atoms, 5×5×5 k-mesh, further k-points of its own for the field's response): 38 s on 16 vCPUs (AMD EPYC).", "pydefect, image-charge correction: 2 s on 4 vCPUs (AMD EPYC).", "Its runs, timed or not, include those on its reference."]}}